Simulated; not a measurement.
{"formula": "BiScOsO6", "space_group": "P-31c", "property": "plasma frequency and Fermi velocity", "method": {"name": "r²SCAN", "program": "The DFT code and BoltzTraP2 26.3.1", "known_error": "In our tests on 28 metals, its plasma frequencies missed the measured ones by 13% in the median and were mostly too high, most of all in the magnets Fe and FeSn, at 1.7 and 2.6 times the measured."}, "notes": ["BoltzTraP2 interpolated the bands from 832 irreducible k-points. The sums over the Fermi surface are at 300 K, without spin–orbit coupling. The plasma frequency is Drude's, unscreened. All electrons are taken to have one mean free path λ, which isn't calculated. Correlations that make electrons heavier are left out.", "These are the figures of the magnetic order that is given, and can change much with that order.", "The remaining notes are on the crystal's structure and ground state.", "Without a U, r²SCAN can turn an insulating oxide or halide with moments into a metal.", "The magnetic orders were compared without spin–orbit coupling, which is strong on Os, and can change which is lowest.", "r²SCAN can give a metal moments that are too large, or that the real one lacks, and can choose the wrong order."], "caution": "The crystal's structure or ground state is in some doubt; see the notes after the results.", "values": {"plasma_frequency_eV": 1.44, "rms_fermi_velocity_1e5_m_per_s": 1.64, "resistivity_times_mean_free_path_1e-16_ohm_m2": 42.1, "lowest_plasma_frequency_eV": 1.42, "highest_plasma_frequency_eV": 1.47, "resistivity_times_mean_free_path_along_best_axis_1e-16_ohm_m2": 38.6, "resistivity_times_mean_free_path_along_worst_axis_1e-16_ohm_m2": 44.2, "spin_polarisation_of_current_percent": 100}, "structure": {"cell": {"a": 5.288, "c": 9.726}, "sites": [["Bi", "2b", 0, 0, 0], ["Sc", "2c", "1/3", "2/3", 0.25], ["Os", "2d", "2/3", "1/3", 0.25], ["O", "12i", 0.0235, 0.3743, 0.639]], "relaxed_in": "r²SCAN", "starting_structure": "a calculated one from the Alexandria database"}, "ground_state": {"method": "r²SCAN", "program": "dft", "energy_above_hull_meV_per_atom": 46, "magnetic_order": "ferromagnetic"}, "notes_on_the_results": {"notes": ["The plasma frequency is 1.42 eV in the ab plane and 1.47 along c, with a root mean square of 1.44.", "The resistivity times λ is 44.2 × 10⁻¹⁶ Ω m² in the ab plane and 38.6 along c, with a harmonic mean of 42.1.", "The mean plasma frequency is 1.44 eV for the majority spin and 0.00 eV for the minority spin, which add in squares. In these sums the two spins have 0.38 and 0.00 states per eV and atom. With one relaxation time, the current's spin polarisation is 100%, in favour of the majority spin.", "The remaining notes are on the crystal's structure and ground state.", "The Os ions lie on a symmetry axis and, by a rough count from the net moment, may have their d level partly filled. Uniform strains that split it led to no clearly lower state, but no run started from a Jahn–Teller distortion that alternates from ion to ion. So r²SCAN could have missed a gap that needs such a distortion, or an order of the orbitals or charges."]}, "run_times": {"this_property": ["r²SCAN single point with band energies, 8 runs (18 atoms, 500 k-points, spin-polarised): from 25 s (bands at 50 k-points) to 66 s (bands at 320 k-points) on 16 vCPUs, summing to 5.5 min.", "BoltzTraP2, band interpolation and Boltzmann transport, 4 runs (18 atoms, 9 bands): from 3 s (315 irreducible k-points) to 9 s (832 irreducible k-points) on 4 vCPUs (AMD EPYC), summing to 20 s.", "Together these used 90 vCPU-minutes."]}}